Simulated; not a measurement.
{"material": "amorphous Si₀.₇B₀.₃O₁.₈₅ on monolayer WSe₂", "family": "amorphous insulators on monolayer channels", "design": {"channel": "WSe2", "host": "Si", "guest": "B", "share": 0.3, "nitrogen": 0}, "what": "one cell of amorphous Si₀.₇B₀.₃O₁.₈₅", "formula": "B12O74Si28", "method": "Quenched from the melt with the learned potential PET-MAD, which also gave the vibrations, and relaxed with its cell in r²SCAN (our DFT code). The gap with vibrations is from one snapshot, so its difference from the gap at rest is noisy. A gap is at Γ. It passes over one filled level for every 20 anions, and up to as many empty ones that are spread over fewer than ten atoms. The optical permittivity is from r²SCAN in VASP.", "check_against_measurements": {"summary": "This method failed its check, against 20 barriers for holes by photoemission on MoS₂ and WS₂ of one or more layers. A change of insulator was 1.31 eV off (root mean square), where 0.5 was allowed and predicting no change gives 1.28. The values were 1.0 eV off, and the worst, one each of TiO₂ and ZnO, 2.5 eV. Three changes of channel on silica were 0.95 eV off, against 0.57. Six conduction edges by internal photoemission were from 0.4 eV too low to 1.4 eV too high. These figures are from before hydrogen was tethered to the anions in the melt. The channel's gap, which the barrier for electrons subtracts, is unchecked, as are the density, the permittivity and the bonds.", "properties": {}}, "caveats": ["By our own rule, a cell is partly crystallised if its cations' strongest Bragg peak is over half a perfect crystal's. Glassy ones have 0.15 to 0.4 of it, and some lie between.", "The hybrid's gaps of these glasses can miss those of real films by about 2 eV either way. Silica's is 9.9 eV against a measured 8.9 (Afanas'ev and Stesmans, 2000)."], "quench_ps": 13.8, "partly_crystallised": false, "density_g_cm3": 2.163, "optical_permittivity_zz": 2.125, "gap_ev": {"r2scan": 6.421, "hse06": 7.564, "dielectric_dependent_pbe0": 10.636, "dielectric_dependent_pbe0_with_vibrations": 10.345}, "cations": {"B": {"anions_around": 2.917, "median_bond_angstrom": 1.365}, "Si": {"anions_around": 4.0, "median_bond_angstrom": 1.618}}, "largest_force_left_ev_angstrom": 0.049, "structure_from_learned_potential": {"lattice_angstrom": [[11.702, 0.0, 0.0], [0.0, 11.702, 0.0], [0.0, 0.0, 11.702]], "sites_fractional": [["O", 0.4002, 0.8584, 0.2323], ["B", 0.7512, 0.077, 0.3819], ["O", 0.2757, 0.1676, 0.8522], ["O", 0.6808, 0.1505, 0.8983], ["Si", 0.6028, 0.2595, 0.8672], ["O", 0.6785, 0.169, 0.3681], ["Si", 0.6497, 0.2846, 0.6038], ["O", 0.6338, 0.3619, 0.9531], ["Si", 0.123, 0.6781, 0.1102], ["O", 0.0933, 0.1037, 0.9183], ["O", 0.0555, 0.0464, 0.3014], ["Si", 0.5133, 0.5235, 0.2256], ["O", 0.0583, 0.373, 0.7641], ["Si", 0.409, 0.1268, 0.263], ["O", 0.6746, 0.8671, 0.6173], ["O", 0.4874, 0.0507, 0.1791], ["Si", 0.0429, 0.7141, 0.864], ["Si", 0.2653, 0.2624, 0.1253], ["O", 0.2839, 0.3708, 0.0425], ["Si", 0.8743, 0.5713, 0.5529], ["O", 0.0945, 0.8461, 0.5591], ["O", 0.3283, 0.5751, 0.9587], ["O", 0.2859, 0.0706, 0.2902], ["O", 0.7889, 0.2598, 0.5919], ["O", 0.1306, 0.4361, 0.368], ["Si", 0.6728, 0.854, 0.7539], ["O", 0.1058, 0.2054, 0.6554], ["O", 0.9631, 0.204, 0.7992], ["Si", 0.0303, 0.7568, 0.478], ["O", 0.7484, 0.9533, 0.8134], ["O", 0.5236, 0.5546, 0.9066], ["Si", 0.7752, 0.6875, 0.9106], ["O", 0.1989, 0.9959, 0.6916], ["O", 0.9016, 0.5146, 0.677], ["O", 0.5827, 0.177, 0.5475], ["O", 0.2376, 0.151, 0.0486], ["O", 0.4654, 0.2395, 0.8752], ["B", 0.3305, 0.7513, 0.7759], ["Si", 0.1786, 0.0155, 0.3582], ["O", 0.6146, 0.3972, 0.5335], ["O", 0.119, 0.5012, 0.5956], ["Si", 0.0814, 0.5202, 0.4626], ["Si", 0.5001, 0.4399, 0.4663], ["O", 0.1663, 0.5467, 0.1076], ["B", 0.9751, 0.1221, 0.3431], ["B", 0.0457, 0.2604, 0.7377], ["Si", 0.7634, 0.0417, 0.9185], ["O", 0.0017, 0.6873, 0.1732], ["O", 0.16, 0.2828, 0.2117], ["O", 0.2638, 0.7716, 0.6831], ["O", 0.8972, 0.0703, 0.9319], ["B", 0.4164, 0.5942, 0.8855], ["O", 0.4738, 0.149, 0.383], ["O", 0.7414, 0.5573, 0.9431], ["Si", 0.0391, 0.4974, 0.71], ["B", 0.5784, 0.1621, 0.4309], ["O", 0.9734, 0.812, 0.3647], ["O", 0.7231, 0.7638, 0.0134], ["O", 0.5198, 0.428, 0.3279], ["B", 0.3196, 0.2697, 0.5101], ["B", 0.2004, 0.1415, 0.9377], ["O", 0.7508, 0.5905, 0.4921], ["Si", 0.4755, 0.686, 0.4082], ["Si", 0.29, 0.7959, 0.2853], ["O", 0.7205, 0.729, 0.7899], ["O", 0.3845, 0.5256, 0.1741], ["O", 0.4333, 0.0428, 0.8677], ["O", 0.5407, 0.6441, 0.2909], ["O", 0.5439, 0.8646, 0.8016], ["O", 0.8924, 0.07, 0.5961], ["O", 0.3828, 0.2447, 0.1966], ["O", 0.2049, 0.8805, 0.3527], ["Si", 0.157, 0.8626, 0.6811], ["B", 0.392, 0.1507, 0.8648], ["O", 0.9105, 0.7061, 0.9003], ["O", 0.9452, 0.4955, 0.4616], ["O", 0.9321, 0.6988, 0.5588], ["O", 0.2206, 0.7463, 0.1786], ["O", 0.6008, 0.5066, 0.1197], ["Si", 0.9119, 0.7486, 0.2573], ["O", 0.3973, 0.3577, 0.5113], ["B", 0.8435, 0.1621, 0.5965], ["B", 0.7698, 0.6661, 0.402], ["O", 0.731, 0.9847, 0.0399], ["Si", 0.1331, 0.3002, 0.3454], ["O", 0.0714, 0.8244, 0.7844], ["Si", 0.6236, 0.4958, 0.9828], ["O", 0.1676, 0.0587, 0.4875], ["O", 0.7406, 0.7763, 0.4132], ["O", 0.8427, 0.8443, 0.1861], ["O", 0.4782, 0.8874, 0.0206], ["Si", 0.496, 0.9153, 0.1541], ["O", 0.3423, 0.707, 0.3771], ["O", 0.1101, 0.652, 0.4313], ["Si", 0.2929, 0.505, 0.0723], ["O", 0.8335, 0.6422, 0.3068], ["O", 0.5312, 0.8042, 0.4578], ["O", 0.0129, 0.2315, 0.3723], ["O", 0.3343, 0.8352, 0.8593], ["Si", 0.7322, 0.8641, 0.1072], ["O", 0.6262, 0.2986, 0.737], ["O", 0.6204, 0.8668, 0.1888], ["B", 0.985, 0.1254, 0.8816], ["O", 0.4792, 0.5751, 0.4935], ["O", 0.3147, 0.188, 0.5957], ["Si", 0.6579, 0.8606, 0.4813], ["O", 0.0768, 0.5962, 0.7981], ["O", 0.1146, 0.7267, 0.9812], ["O", 0.6947, 0.9824, 0.4264], ["Si", 0.197, 0.1106, 0.6111], ["O", 0.8633, 0.0858, 0.3513], ["O", 0.3938, 0.6538, 0.7871], ["Si", 0.4473, 0.9084, 0.8886], ["O", 0.2405, 0.2621, 0.4237]]}, "structure_after_r2scan": {"lattice_angstrom": [[11.794, -0.372, 0.17], [-0.372, 11.834, 0.03], [0.17, 0.03, 11.566]], "sites_fractional": [["O", 0.3996, 0.8681, 0.2312], ["B", 0.759, 0.0705, 0.3887], ["O", 0.2924, 0.1155, 0.8606], ["O", 0.6963, 0.1579, 0.9011], ["Si", 0.6077, 0.2528, 0.8748], ["O", 0.6945, 0.1614, 0.3704], ["Si", 0.6352, 0.3138, 0.6061], ["O", 0.6254, 0.3575, 0.962], ["Si", 0.1208, 0.6765, 0.109], ["O", 0.1022, 0.0733, 0.9266], ["O", 0.0654, 0.0603, 0.3027], ["Si", 0.4925, 0.5259, 0.2331], ["O", 0.0674, 0.3621, 0.7039], ["Si", 0.4202, 0.1399, 0.2576], ["O", 0.6682, 0.8594, 0.6201], ["O", 0.4961, 0.0607, 0.1771], ["Si", 0.0429, 0.6927, 0.8629], ["Si", 0.2706, 0.265, 0.1239], ["O", 0.2778, 0.3758, 0.0413], ["Si", 0.8761, 0.5602, 0.5445], ["O", 0.1081, 0.829, 0.5502], ["O", 0.3329, 0.5862, 0.9803], ["O", 0.2987, 0.0814, 0.3003], ["O", 0.7727, 0.3295, 0.5699], ["O", 0.1409, 0.4389, 0.3671], ["Si", 0.6776, 0.8467, 0.7569], ["O", 0.1118, 0.1684, 0.6832], ["O", 0.0179, 0.2331, 0.851], ["Si", 0.0314, 0.7542, 0.4645], ["O", 0.7395, 0.9603, 0.8081], ["O", 0.5069, 0.5294, 0.8984], ["Si", 0.7765, 0.6859, 0.9121], ["O", 0.2125, 0.9728, 0.6878], ["O", 0.9042, 0.507, 0.67], ["O", 0.5874, 0.2017, 0.5406], ["O", 0.2371, 0.1524, 0.053], ["O", 0.4741, 0.2095, 0.8889], ["B", 0.3299, 0.7341, 0.7752], ["Si", 0.1824, 0.022, 0.3578], ["O", 0.5804, 0.4241, 0.559], ["O", 0.1187, 0.5347, 0.5823], ["Si", 0.0824, 0.5281, 0.4476], ["Si", 0.4758, 0.4548, 0.4791], ["O", 0.1541, 0.545, 0.1156], ["B", 0.9806, 0.1245, 0.3479], ["B", 0.065, 0.2536, 0.7436], ["Si", 0.7702, 0.0474, 0.9109], ["O", 0.999, 0.7, 0.1669], ["O", 0.1722, 0.281, 0.2199], ["O", 0.2675, 0.7536, 0.6805], ["O", 0.905, 0.0709, 0.9067], ["B", 0.4089, 0.5838, 0.8895], ["O", 0.4914, 0.1762, 0.3699], ["O", 0.7205, 0.5614, 0.9442], ["Si", 0.0404, 0.4929, 0.695], ["B", 0.5914, 0.1773, 0.4244], ["O", 0.9705, 0.8195, 0.362], ["O", 0.7292, 0.769, 0.0106], ["O", 0.5065, 0.4382, 0.3411], ["B", 0.3062, 0.2699, 0.5203], ["B", 0.2103, 0.1158, 0.9452], ["O", 0.7528, 0.5765, 0.4908], ["Si", 0.4573, 0.695, 0.4073], ["Si", 0.2844, 0.8038, 0.2801], ["O", 0.7416, 0.7337, 0.7872], ["O", 0.3606, 0.517, 0.196], ["O", 0.4588, 0.0205, 0.8262], ["O", 0.5204, 0.6509, 0.2887], ["O", 0.5531, 0.8286, 0.8173], ["O", 0.892, 0.1674, 0.6188], ["O", 0.3918, 0.2508, 0.1838], ["O", 0.1979, 0.8892, 0.3367], ["Si", 0.1655, 0.8411, 0.6749], ["B", 0.4087, 0.1164, 0.8594], ["O", 0.9123, 0.6846, 0.9079], ["O", 0.9479, 0.4891, 0.451], ["O", 0.933, 0.69, 0.5466], ["O", 0.223, 0.7462, 0.1715], ["O", 0.5728, 0.507, 0.1198], ["Si", 0.909, 0.7558, 0.2535], ["O", 0.3727, 0.3681, 0.5239], ["B", 0.8384, 0.2479, 0.5925], ["B", 0.7657, 0.6598, 0.4053], ["O", 0.744, 0.9897, 0.0368], ["Si", 0.1343, 0.3034, 0.3512], ["O", 0.0719, 0.7983, 0.7746], ["Si", 0.6046, 0.4894, 0.9831], ["O", 0.1648, 0.0479, 0.4926], ["O", 0.7254, 0.7619, 0.4214], ["O", 0.8386, 0.8484, 0.1876], ["O", 0.4715, 0.9051, 0.0167], ["Si", 0.4978, 0.9267, 0.1503], ["O", 0.3279, 0.7206, 0.3787], ["O", 0.1009, 0.6564, 0.3982], ["Si", 0.2807, 0.5062, 0.0845], ["O", 0.8295, 0.6472, 0.3057], ["O", 0.5217, 0.81, 0.4565], ["O", 0.0094, 0.2366, 0.3745], ["O", 0.3391, 0.8188, 0.857], ["Si", 0.7346, 0.8695, 0.1042], ["O", 0.6268, 0.2978, 0.7428], ["O", 0.617, 0.874, 0.1798], ["B", 0.0082, 0.1247, 0.8947], ["O", 0.4525, 0.5876, 0.4971], ["O", 0.3146, 0.1814, 0.5976], ["Si", 0.6524, 0.854, 0.4832], ["O", 0.0728, 0.5725, 0.8037], ["O", 0.1195, 0.7132, 0.9746], ["O", 0.6984, 0.9749, 0.4303], ["Si", 0.2017, 0.0921, 0.6183], ["O", 0.8728, 0.0752, 0.3626], ["O", 0.3834, 0.636, 0.7883], ["Si", 0.4543, 0.8942, 0.8804], ["O", 0.2241, 0.2587, 0.4396]]}, "run_times": ["r²SCAN and HSE06 on the channel in our DFT code, 2 runs (3 to 12 atoms): 24 to 45 s each on 16 vCPUs (AMD EPYC, Intel Xeon).", "melt, quench and vibrations of the glass with PET-MAD, 6 runs (114 atoms): 1,410 to 1,624 s each on 4 vCPUs (Intel Xeon).", "r²SCAN relaxation of the glass in our DFT code, 6 runs (114 atoms): 111 to 487 s each on 16 vCPUs (AMD EPYC, Intel Xeon).", "levels of the glass in our DFT code, once with HSE06 and twice with dielectric-dependent PBE0, 6 runs (114 atoms): 190 to 343 s each on 16 vCPUs (AMD EPYC).", "melt and quench of the film with PET-MAD, 16 runs (146 atoms): 2,029 to 3,299 s each on 4 vCPUs (AMD EPYC).", "relaxation of the sheet on the film with PET-MAD and D3, 16 runs (182 atoms): 322 to 1,166 s each on 4 vCPUs (AMD EPYC, Intel Xeon).", "r²SCAN+rVV10 relaxation of the stack in our DFT code, 16 runs (182 atoms): 78 to 187 s each on 16 vCPUs (AMD EPYC, Intel Xeon)."]}